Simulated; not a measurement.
{"formula": "Ta5Mo4", "space_group": "P-3m1", "property": "optical response and colour of a metal", "method": {"name": "r²SCAN", "program": "dft", "known_error": "In our tests on 21 metals, its reflectance near 633 nm missed the measured one by 4 percentage points in the median, but by 19 to 28 in copper, TiN and AuAl₂, and in an earlier test by 38 in VN."}, "notes": ["The spectrum is that of independent particles, without local fields or spin–orbit coupling. The free electrons' damping isn't calculated, but taken as 0.1 eV. The transitions between bands are smeared by 0.1 eV, and their lifetimes, which would smooth peaks and dips, are left out.", "A reflectance is a flat surface's at normal incidence, and the colour is that of its mirror reflection in daylight. They and ε are means over polarisations. The film is free-standing and has that mean ε, and the sunlight is AM1.5G. The sphere is far smaller than the wavelength, and a value for a range is a mean over photon energy.", "The lowest plasmon is taken as the first energy at which ε₁ rises through zero with an ε₂ under 2, or under 5 if that zero is sharp. The strongest peak of energy loss can lie far higher. Over 8 eV ε₁ often grazes zero, so the plasmon can be many eV wide, and another zero could have counted. Its energy hasn't been tested against measurement."], "caution": "The crystal's structure or ground state is in some doubt; see the notes after the results.", "values": {"unscreened_plasma_energy_of_free_electrons_eV": 6.5, "least_unscreened_plasma_energy_over_polarisations_eV": 6.09, "polarisation_of_plasmon_and_onset": "none, as they are those of the mean ε", "lowest_plasmon_eV": 14.92, "interband_onset_eV": null, "reflectance_percent": {"450 nm": 53, "550 nm": 55, "633 nm": 56, "650 nm": 56}, "permittivity_at_633_nm": {"ε1": -0.07, "ε2": 22}, "interband_ε2": {"0.5 eV": 88, "0.75 eV": 39, "1 eV": 26, "1.25 eV": 25, "1.5 eV": 23, "2 eV": 22, "3 eV": 20, "5 eV": 18}, "plasmonic_quality_−ε1/ε2_at_633_nm": 0.0, "colour_CIELAB": {"L*": 79, "a*": 0, "b*": 1, "C*": 1}, "sunlight_absorbed_by_an_opaque_piece_percent": 35, "daylight_through_a_10_nm_film_percent": 19, "width_of_hyperbolic_range_eV": 0.0, "absorption_of_a_small_sphere_in_water_um2_per_um3": {"400 to 700 nm": 12, "700 to 1350 nm": 4.8}, "mean_interband_ε2_from_800_to_2500_nm": 34}, "structure": {"cell": {"a": 4.563, "c": 8.38}, "sites": [["Ta", "1a", 0, 0, 0], ["Ta", "2d", "1/3", "2/3", 0.2181], ["Ta", "2d", "1/3", "2/3", 0.5662], ["Mo", "2c", 0, 0, 0.3379], ["Mo", "2d", "1/3", "2/3", 0.889]], "relaxed_in": "r²SCAN", "starting_structure": "a guess, made by putting other elements into another crystal's structure, and relaxing or resizing it with learned potentials"}, "ground_state": {"method": "r²SCAN", "program": "dft", "energy_above_hull_meV_per_atom": 1, "magnetic_order": "none"}, "notes_on_the_results": {"notes": ["The free electrons' plasma energy is 6.50 eV (6.7 across c and 6.1 along c). The mean ε₁ first rises through zero at 1.97 eV, but with an ε₂ of 22 that is too damped to count as a plasmon. The lowest zero that is sharp, or has little loss, is the plasmon at 14.92 eV.", "The mean ε₂ of the transitions between bands is already over 1 at 0.3 eV, the lowest energy that is looked at, so no onset is given. A clear window, in which it stays under 1 just above the plasmon, is looked for only where the plasmon lies under 5 eV.", "The absorption of a small sphere of it in water has no strong, clear peak between 0.5 and 5 eV, but rises to 29 μm² per μm³ by 5 eV. The sphere's plasmon needs ε₁ near −3.5 and a small ε₂.", "From 3.03 eV to 3.38 eV, ε₁ is negative for one polarisation and positive for another, and that is the widest of several such stretches. But to count as hyperbolic it has to be larger in size than ε₂ in both, and no such range is 0.05 eV wide. Within that stretch it comes nearest at 3.16 eV, where ε is 1.1 + 20i across c and −0.64 + 20i along c.", "The remaining notes are on the crystal's structure and ground state.", "Learned potentials relaxed some other structures of this formula and put them higher, and DFT didn't calculate them, so one may still be lower."]}, "run_times": {"this_property": ["r²SCAN single point with independent-particle optics (9 atoms, 450 k-points, 91 empty bands): 20 min on 4 vCPUs (AMD EPYC)."]}}